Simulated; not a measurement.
{"formula": "Cr6CN2", "space_group": "P-31m", "property": "relaxed structure and formation energy", "method": {"name": "r²SCAN", "program": "dft", "known_error": "On magnetic metals in our tests, it missed measured formation enthalpies by 0.08 eV per atom and volumes by 2% on average. Its competing phases and elements may have used one too. Put on one zero, their energies agreed within 0.13 meV per atom in nine of ten, but about one magnetic run in fifty ended in another state."}, "notes": ["A learned potential took the relaxation's first steps, and DFT finished it. No distortion of lower symmetry was looked for, except any that an order of spins or orbitals brings, so the crystal may be unstable against one.", "The hull is built from a list of measured and predicted phases of these elements, in the same method. Most of those were relaxed by a learned potential and then loosely by DFT, which in a few left the potential's cell as it was.", "In our tests the cohesive energies of 22 transition metals missed by 0.4 eV per atom on average, and a compound carries its elements' errors in proportion.", "The states at the Fermi level are averaged over about 0.1 eV.", "Our list of phases has no other structure of this formula, so none was compared.", "r²SCAN can give a metal moments that are too large, or that the real one lacks, and can choose the wrong order.", "r²SCAN puts the magnetic metals Cr, Fe and Co too low in energy beside many of their compounds, so this crystal's energy above the hull may be too high."], "caution": "Some of these results are doubtful; see the notes after them.", "values": {"formation_energy_eV_per_atom": -0.291, "energy_above_hull_meV_per_atom": 93, "cohesive_energy_eV_per_atom": 4.53, "band_gap_eV": 0.0, "states_at_fermi_level_per_eV_per_atom": 0.37, "unenhanced_sommerfeld_coefficient_mJ_per_K2_per_mol_of_atoms": 0.88, "density_g_per_cm3": 6.27, "volume_Å3_per_atom": 10.36, "magnetic_order": "antiferromagnetic", "kind_of_order_is_decided_in_this_method": true, "net_moment_μB_per_formula_unit": 0.0, "dimensions_of_bonding": 3, "is_polar": false, "nearest_neighbours_Å": {"Cr–N": 1.98, "Cr–C": 1.99}, "neighbours": {"Cr": "2 N at 1.98 Å, 1 C at 1.99 Å and 12 Cr at 2.73 to 2.85 Å", "C": "6 Cr at 1.99 Å [CCr₆ octahedron]", "N": "6 Cr at 1.98 Å [NCr₆ octahedron]"}, "lowest_mixture_of_other_formulas": [{"formula": "CrN", "space_group": "Fm-3m", "share_of_atoms": 0.444, "formation_energy_eV_per_atom": -0.862, "structure_is_from": "the Materials Project"}, {"formula": "Cr3C2", "space_group": "Pnma", "share_of_atoms": 0.278, "formation_energy_eV_per_atom": -0.004, "structure_is_from": "the Materials Project"}, {"formula": "Cr", "share_of_atoms": 0.278}], "energy_above_that_mixture_meV_per_atom": 93}, "structure": {"cell": {"a": 4.874, "c": 4.533}, "sites": [["Cr", "6k", 0.338, 0, 0.2461], ["C", "1a", 0, 0, 0], ["N", "2d", "1/3", "2/3", 0.5]], "relaxed_in": "r²SCAN", "before_relaxation": {"source": "a calculated one, made by putting other elements into a structure from the Materials Project or the Crystallography Open Database and relaxing it with the learned potential PET-OMat", "space_group": "P-31m", "cell": {"a": 4.792, "c": 4.392}, "sites": [["Cr", "6k", 0.3415, 0, 0.2445], ["C", "1a", 0, 0, 0], ["N", "2d", "1/3", "2/3", 0.5]]}}, "notes_on_the_results": {"notes": ["Through its 1 C and 2 N, Cr shares an edge with 1 Cr, and corners with 13 Cr (Cr–C/N–Cr 88 to 180°).", "The formation energy is relative to antiferromagnetic bcc Cr, graphite and N₂ molecules.", "A non-collinear magnetic order, of which none was calculated, is likely to be lower.", "In its magnetic order, a distortion strains the crystal by up to 1.0% and shifts atoms by up to 0.10 Å, which is averaged out in the structure that is given. Before that averaging, 1/3 of Cr has 2 N at 1.97 Å and 2/3 has 2 N at 1.99 and 2.00 Å."]}, "run_times": {"relaxation_and_ground_state": ["r²SCAN single point, 13 runs (9 atoms): from 8 s (576 k-points, light settings) to 25 s (576 k-points, spin-polarised, light settings) on 4 vCPUs (AMD EPYC), summing to 3.5 min.", "r²SCAN single point, 25 runs (spin-polarised): from 7 s (18 atoms, 320 k-points, light settings) to 30 s (9 atoms, 576 k-points, light settings) on 16 vCPUs (AMD EPYC), summing to 5.7 min.", "r²SCAN relaxation, 8 runs (spin-polarised): from 12 s (9 atoms, 8×8×8 k-mesh, 7 steps) to 42 s (9 atoms, 576 k-points, 8 steps) on 16 vCPUs (AMD EPYC), summing to 3.3 min.", "r²SCAN single point, 2 runs (9 atoms, 576 k-points, spin-polarised, light settings): 2.4 to 3.1 min each on 16 vCPUs (AMD EPYC).", "r²SCAN single point (9 atoms, 576 k-points, spin-polarised, light settings): 38 s on 4 vCPUs (AMD EPYC).", "r²SCAN single point with band energies (18 atoms, 448 k-points, bands at 369 k-points, spin-polarised): 52 s on 16 vCPUs (AMD EPYC).", "Together these used 4.4 vCPU-hours."]}}